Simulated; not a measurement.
{"formula": "Rb2ScPaSe4", "space_group": "P2/m", "property": "Bader charges", "method": {"name": "r²SCAN+rVV10, with Bader's analysis of the density", "program": "our DFT code", "known_error": "In our tests on over 100 crystals, our DFT code's and VASP's mean charges of an element differed by 0.01 e in the median, and by about 0.3 e at most, in perchlorates, where our DFT code's match a calculation with all the electrons."}, "notes": ["A Bader charge is not an oxidation state: in a salt it's usually smaller, and in an alloy it also counts how the atoms share the space.", "Our own script averages the atoms' charges, and gives any maximum of the density on a bond between two like atoms of a non-metal or metalloid to those atoms.", "Electrons between the atoms, as in an electride, count as an atom's unless the density has a maximum there.", "The values leave out spin–orbit coupling.", "The remaining notes are on the crystal's structure and ground state.", "Few compounds of Pa have been made, so a missing competing phase is likelier than usual.", "A partly filled 5f shell has several states in r²SCAN, and a calculation can end in one that is up to 0.1 eV per atom above the lowest, with another gap and another ranking of the magnetic orders.", "r²SCAN puts the filled 5f levels of protactinium too high and the empty ones too low, which can close a gap.", "r²SCAN+rVV10 can give a metal moments that are too large, or that the real one lacks, and can choose the wrong order."], "caution": "The crystal's structure or ground state is in some doubt; see the notes after the results.", "values": {"mean_charges_e": {"Rb": 0.77, "Sc": 1.75, "Pa": 1.95, "Se": -1.31}, "mean_basin_volumes_Å3": {"Rb": 27.5, "Sc": 11.7, "Pa": 22.2, "Se": 35.6}}, "structure": {"cell": {"a": 7.13, "b": 4.068, "c": 8.305, "beta": 106.1}, "sites": [["Rb", "1a", 0, 0, 0], ["Rb", "1e", 0.5, 0.5, 0], ["Sc", "1f", 0, 0.5, 0.5], ["Pa", "1g", 0.5, 0, 0.5], ["Se", "2m", 0.2201, 0, 0.6923], ["Se", "2n", 0.2528, 0.5, 0.2981]], "relaxed_in": "r²SCAN+rVV10", "starting_structure": "a calculated one from the Alexandria database"}, "ground_state": {"method": "r²SCAN+rVV10", "program": "our DFT code", "energy_above_hull_meV_per_atom": 32, "magnetic_order": "antiferromagnetic"}, "notes_on_the_results": {"notes": ["The remaining notes are on the crystal's structure and ground state.", "The ground state's moments on protactinium are the spins alone, without the orbital moments that spin–orbit coupling brings. The real moments on protactinium, and their order, may be quite different, or they may vanish.", "Spin–orbit coupling takes the ground state's density of states at the Fermi level from 0.38 to 0.46 per eV per atom."]}, "run_times": {"this_property": ["Our DFT code, r²SCAN+rVV10 single point with Bader charges (16 atoms, 180 k-points, spin-polarised): 5.2 min on 16 vCPUs (Intel Xeon)."]}}